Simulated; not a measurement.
{"formula": "HfZnGe2", "space_group": "P4/nmm", "property": "plasma frequency and Fermi velocity", "method": {"name": "r²SCAN", "program": "The DFT code and BoltzTraP2 26.3.1", "known_error": "In our tests on 28 metals, its plasma frequencies missed the measured ones by 13% in the median and were mostly too high, most of all in the magnets Fe and FeSn, at 1.7 and 2.6 times the measured."}, "notes": ["BoltzTraP2 interpolated the bands from 12896 irreducible k-points. The sums over the Fermi surface are at 300 K, without spin–orbit coupling. The plasma frequency is Drude's, unscreened. All electrons are taken to have one mean free path λ, which isn't calculated. Correlations that make electrons heavier are left out."], "structure": {"origin_choice": 2, "cell": {"a": 3.79, "c": 9.409}, "sites": [["Hf", "2c", 0.25, 0.25, 0.2719], ["Zn", "2a", 0.75, 0.25, 0], ["Ge", "2b", 0.75, 0.25, 0.5], ["Ge", "2c", 0.25, 0.25, 0.807]], "relaxed_in": "r²SCAN", "starting_structure": "a calculated one from the Alexandria database"}, "values": {"plasma_frequency_eV": 2.92, "rms_fermi_velocity_1e5_m_per_s": 6.29, "resistivity_times_mean_free_path_1e-16_ohm_m2": 40.6, "lowest_plasma_frequency_eV": 1.73, "highest_plasma_frequency_eV": 3.36, "resistivity_times_mean_free_path_along_best_axis_1e-16_ohm_m2": 32.0, "resistivity_times_mean_free_path_along_worst_axis_1e-16_ohm_m2": 87.8}, "ground_state": {"method": "r²SCAN", "program": "dft", "energy_above_hull_meV_per_atom": 6, "magnetic_order": "none"}, "notes_on_the_results": {"notes": ["The plasma frequency is 3.36 eV in the ab plane and 1.73 along c, with a root mean square of 2.92. On their own k-mesh, these sums have 0.14 states per eV and atom at the Fermi level.", "The resistivity times λ is 32.0 × 10⁻¹⁶ Ω m² in the ab plane and 87.8 along c, with a harmonic mean of 40.6."]}, "run_times": {"this_property": ["r²SCAN single point with band energies, 2 runs (8 atoms, 384 k-points): 18 s (bands at 72 k-points) and 24 s (bands at 147 k-points) on 4 vCPUs (AMD EPYC).", "r²SCAN single point with band energies, 17 runs (8 atoms, 384 k-points): from 11 s (bands at 320 k-points) to 54 s (bands at 2,579 k-points) on 16 vCPUs, summing to 8.1 min.", "BoltzTraP2, band interpolation and Boltzmann transport, 5 runs (8 atoms, 4 bands): from 4 s (72 irreducible k-points) to 39 s (2,394 irreducible k-points) on 4 vCPUs (Intel Xeon), summing to 62 s.", "BoltzTraP2, band interpolation and Boltzmann transport, 2 runs (8 atoms, 4 bands): 3.0 min (6,250 irreducible k-points) and 15 min (12,896 irreducible k-points) on 32 vCPUs.", "Together these used 12 vCPU-hours."]}}